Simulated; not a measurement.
{"material": "amorphous Al₀.₇Si₀.₃O₀.₆₆N₀.₆₆ on GaN", "family": "amorphous insulators on GaN and silicon carbide", "design": {"channel": "GaN", "host": "Al", "guest": "Si", "share": 0.3, "nitrogen": 0.5}, "what": "one periodic stack of amorphous Al₀.₇Si₀.₃O₀.₆₆N₀.₆₆ and GaN(0001), with two interfaces", "formula": "Al42Ga120H18N164O42Si18", "method": "Quenched from the melt with the learned potential PET-MAD, and partly relaxed in r²SCAN with the channel's inner planes held. The barriers use this stack's line-up, HSE06 edges for the channel, and dielectric-dependent PBE0 edges for the vibrating glass. The channel is two mirrored halves, whose backs are capped with hydrogen and face each other across a gap.", "check_against_measurements": {"summary": "Barriers for holes were compared with 18 photoemission values from three groups, mostly of simple oxides on GaN. A change of insulator within one group's values was 0.63 eV off, against 1.03 eV for predicting no change, but among the metal oxides alone it was hardly better than predicting no change. Barriers for electrons failed the same check (1.6 eV off, no better than no change), and oxynitrides, the interface's own dipole and the other properties are unchecked.", "properties": {"barrier for holes": {"bar": "missed, with an error in a change of 0.63 eV, where 0.5 was allowed and predicting no change gives 1.03", "least_change_taken_as_resolved": "0.65 eV"}}, "failed": {"barrier for electrons": "an error in a change of 1.63 eV, against a bar of 0.50 and 1.60 for predicting no change"}}, "known_limit": "Against 12 measured cases on GaN and SiC, ten of this method's conduction edges were within about 0.8 eV, as often high as low. MgO's was about 3 eV too low, and that of an oxide of Al and Ti 1.5 eV too high. So a change in the barrier for electrons between insulators was no better than predicting none.", "caveats": ["By our own rule, a cell is partly crystallised if its cations' strongest Bragg peak is over half a perfect crystal's. Glassy ones have 0.15 to 0.4 of it, and some lie between.", "The hybrid's gaps of these glasses can miss those of real films by about 2 eV either way. Silica's is 9.9 eV against a measured 8.9 (Afanas'ev and Stesmans, 2000), and MgO's barriers on GaN are 2.3 eV for holes and 0.1 for electrons, against a measured 1.2 and 2.8 (Supardan and colleagues, 2019)."], "against_photoemission": "This very pair wasn't compared. In the check's Al₂O₃ on GaN, the insulator's conduction edge over the channel's valence edge is 0.13 eV above the median of 3 series of measurements (whose values span 0.8 eV), and the barrier for holes is within 0.1 eV of the median of 2 series of measurements (whose values span 0.8 eV). Nitrogen moves the valence edge, and this design may miss by another amount.", "quench_ps": 13.8, "partly_crystallised": false, "strongest_bragg_peak_of_the_cations": 0.332, "barriers_ev": {"electrons": 2.219, "holes": 0.002}, "r2scan_gap_at_one_k_point_ev": 1.132, "largest_force_left_ev_angstrom": 0.077, "structure_from_learned_potential": {"lattice_angstrom": [[9.567, 5.524, 0.0], [-9.567, 5.524, 0.0], [0.0, 0.0, 47.668]], "sites_fractional": [["Ga", 0.9974, 0.5014, 0.5919], ["Ga", 0.168, 0.8295, 0.5895], ["Ga", 0.0094, 0.0014, 0.5872], ["Ga", 0.168, 0.3317, 0.5887], ["Ga", 0.3334, 0.6646, 0.5882], ["Ga", 0.3356, 0.1643, 0.5876], ["Ga", 0.4941, 0.4963, 0.591], ["Ga", 0.6645, 0.8361, 0.5818], ["Ga", 0.5075, 0.0058, 0.5844], ["Ga", 0.6677, 0.332, 0.5871], ["Ga", 0.8326, 0.6713, 0.5907], ["Ga", 0.8392, 0.1702, 0.5913], ["N", 0.1661, 0.663, 0.5758], ["N", 0.3334, 0.9983, 0.5739], ["N", 0.1723, 0.1701, 0.574], ["N", 0.3334, 0.4998, 0.5754], ["N", 0.4966, 0.8289, 0.5727], ["N", 0.501, 0.334, 0.5758], ["N", 0.6629, 0.6656, 0.5763], ["N", 0.8371, 0.0022, 0.5765], ["N", 0.6786, 0.1738, 0.5737], ["N", 0.8314, 0.5038, 0.5762], ["N", 0.0001, 0.8276, 0.5747], ["N", 0.002, 0.3351, 0.5767], ["Ga", 0.1659, 0.666, 0.5347], ["Ga", 0.332, 0.9994, 0.5336], ["Ga", 0.168, 0.1679, 0.5336], ["Ga", 0.3334, 0.5, 0.5344], ["Ga", 0.4979, 0.8319, 0.5323], ["Ga", 0.5, 0.3333, 0.5343], ["Ga", 0.6664, 0.6643, 0.5341], ["Ga", 0.8356, 0.0027, 0.5338], ["Ga", 0.6694, 0.1685, 0.5334], ["Ga", 0.8341, 0.501, 0.5349], ["Ga", 0.0001, 0.8315, 0.5342], ["Ga", 0.0002, 0.3342, 0.5352], ["N", 0.0, 0.5, 0.5207], ["N", 0.1667, 0.8333, 0.5207], ["N", 0.0, 0.0, 0.5207], ["N", 0.1667, 0.3333, 0.5207], ["N", 0.3333, 0.6667, 0.5207], ["N", 0.3333, 0.1667, 0.5207], ["N", 0.5, 0.5, 0.5207], ["N", 0.6667, 0.8333, 0.5207], ["N", 0.5, 0.0, 0.5207], ["N", 0.6667, 0.3333, 0.5207], ["N", 0.8333, 0.6667, 0.5207], ["N", 0.8333, 0.1667, 0.5207], ["Ga", 0.0, 0.5, 0.4796], ["Ga", 0.1667, 0.8333, 0.4796], ["Ga", 0.0, 0.0, 0.4796], ["Ga", 0.1667, 0.3333, 0.4796], ["Ga", 0.3333, 0.6667, 0.4796], ["Ga", 0.3333, 0.1667, 0.4796], ["Ga", 0.5, 0.5, 0.4796], ["Ga", 0.6667, 0.8333, 0.4796], ["Ga", 0.5, 0.0, 0.4796], ["Ga", 0.6667, 0.3333, 0.4796], ["Ga", 0.8333, 0.6667, 0.4796], ["Ga", 0.8333, 0.1667, 0.4796], ["N", 0.1667, 0.6667, 0.4662], ["N", 0.3333, 1.0, 0.4662], ["N", 0.1667, 0.1667, 0.4662], ["N", 0.3333, 0.5, 0.4662], ["N", 0.5, 0.8333, 0.4662], ["N", 0.5, 0.3333, 0.4662], ["N", 0.6667, 0.6667, 0.4662], ["N", 0.8333, 1.0, 0.4662], ["N", 0.6667, 0.1667, 0.4662], ["N", 0.8333, 0.5, 0.4662], ["N", 0.0, 0.8333, 0.4662], ["N", 1.0, 0.3333, 0.4662], ["Ga", 0.1667, 0.6667, 0.4252], ["Ga", 0.3333, 1.0, 0.4252], ["Ga", 0.1667, 0.1667, 0.4252], ["Ga", 0.3333, 0.5, 0.4252], ["Ga", 0.5, 0.8333, 0.4252], ["Ga", 0.5, 0.3333, 0.4252], ["Ga", 0.6667, 0.6667, 0.4252], ["Ga", 0.8333, 1.0, 0.4252], ["Ga", 0.6667, 0.1667, 0.4252], ["Ga", 0.8333, 0.5, 0.4252], ["Ga", 0.0, 0.8333, 0.4252], ["Ga", 1.0, 0.3333, 0.4252], ["N", 0.0, 0.5, 0.4117], ["N", 0.1667, 0.8333, 0.4117], ["N", 0.0, 0.0, 0.4117], ["N", 0.1667, 0.3333, 0.4117], ["N", 0.3333, 0.6667, 0.4117], ["N", 0.3333, 0.1667, 0.4117], ["N", 0.5, 0.5, 0.4117], ["N", 0.6667, 0.8333, 0.4117], ["N", 0.5, 0.0, 0.4117], ["N", 0.6667, 0.3333, 0.4117], ["N", 0.8333, 0.6667, 0.4117], ["N", 0.8333, 0.1667, 0.4117], ["Ga", 0.0, 0.5, 0.3707], ["Ga", 0.1667, 0.8333, 0.3707], ["Ga", 0.0, 0.0, 0.3707], ["Ga", 0.1667, 0.3333, 0.3707], ["Ga", 0.3333, 0.6667, 0.3707], ["Ga", 0.3333, 0.1667, 0.3707], ["Ga", 0.5, 0.5, 0.3707], ["Ga", 0.6667, 0.8333, 0.3707], ["Ga", 0.5, 0.0, 0.3707], ["Ga", 0.6667, 0.3333, 0.3707], ["Ga", 0.8333, 0.6667, 0.3707], ["Ga", 0.8333, 0.1667, 0.3707], ["N", 0.1667, 0.6667, 0.3572], ["N", 0.3333, 1.0, 0.3572], ["N", 0.1667, 0.1667, 0.3572], ["N", 0.3333, 0.5, 0.3572], ["N", 0.5, 0.8333, 0.3572], ["N", 0.5, 0.3333, 0.3572], ["N", 0.6667, 0.6667, 0.3572], ["N", 0.8333, 1.0, 0.3572], ["N", 0.6667, 0.1667, 0.3572], ["N", 0.8333, 0.5, 0.3572], ["N", 0.0, 0.8333, 0.3572], ["N", 1.0, 0.3333, 0.3572], ["H", 0.3333, 1.0, 0.3358], ["H", 0.1667, 0.1667, 0.3358], ["H", 0.3333, 0.5, 0.3358], ["H", 0.5, 0.8333, 0.3358], ["H", 0.6667, 0.6667, 0.3358], ["H", 0.6667, 0.1667, 0.3358], ["H", 0.8333, 0.5, 0.3358], ["H", 0.0, 0.8333, 0.3358], ["H", 1.0, 0.3333, 0.3358], ["Ga", 0.006, 0.5068, 0.9972], ["Ga", 0.1654, 0.8416, 0.0012], ["Ga", 0.9997, 0.0046, 0.9977], ["Ga", 0.1711, 0.3394, 0.9967], ["Ga", 0.3378, 0.6764, 0.0012], ["Ga", 0.332, 0.1742, 0.9997], ["Ga", 0.4995, 0.5017, 0.0008], ["Ga", 0.6681, 0.8328, 0.0015], ["Ga", 0.5007, 0.003, 0.0012], ["Ga", 0.6711, 0.3399, 0.998], ["Ga", 0.8351, 0.6699, 0.0005], ["Ga", 0.8368, 0.1687, 0.0064], ["N", 0.1708, 0.6745, 0.0139], ["N", 0.3362, 0.009, 0.013], ["N", 0.1658, 0.1727, 0.013], ["N", 0.336, 0.5074, 0.0132], ["N", 0.503, 0.839, 0.0147], ["N", 0.5014, 0.3347, 0.0131], ["N", 0.6667, 0.6639, 0.0143], ["N", 0.835, 0.0024, 0.0147], ["N", 0.6689, 0.1714, 0.0123], ["N", 0.8385, 0.5026, 0.0131], ["N", 0.9984, 0.8376, 0.0144], ["N", 0.0042, 0.3385, 0.012], ["Ga", 0.167, 0.6676, 0.0544], ["Ga", 0.3331, 0.0013, 0.0544], ["Ga", 0.166, 0.1672, 0.0537], ["Ga", 0.3338, 0.5008, 0.0543], ["Ga", 0.5001, 0.8333, 0.0551], ["Ga", 0.5001, 0.3332, 0.0542], ["Ga", 0.6668, 0.6655, 0.0549], ["Ga", 0.8343, 0.9989, 0.0554], ["Ga", 0.6658, 0.1678, 0.0548], ["Ga", 0.8346, 0.5006, 0.0538], ["Ga", 0.9995, 0.8338, 0.0546], ["Ga", 0.0033, 0.3366, 0.0543], ["N", 0.0, 0.5, 0.0679], ["N", 0.1667, 0.8333, 0.0679], ["N", 0.0, 0.0, 0.0679], ["N", 0.1667, 0.3333, 0.0679], ["N", 0.3333, 0.6667, 0.0679], ["N", 0.3333, 0.1667, 0.0679], ["N", 0.5, 0.5, 0.0679], ["N", 0.6667, 0.8333, 0.0679], ["N", 0.5, 0.0, 0.0679], ["N", 0.6667, 0.3333, 0.0679], ["N", 0.8333, 0.6667, 0.0679], ["N", 0.8333, 0.1667, 0.0679], ["Ga", 0.0, 0.5, 0.109], ["Ga", 0.1667, 0.8333, 0.109], ["Ga", 0.0, 0.0, 0.109], ["Ga", 0.1667, 0.3333, 0.109], ["Ga", 0.3333, 0.6667, 0.109], ["Ga", 0.3333, 0.1667, 0.109], ["Ga", 0.5, 0.5, 0.109], ["Ga", 0.6667, 0.8333, 0.109], ["Ga", 0.5, 0.0, 0.109], ["Ga", 0.6667, 0.3333, 0.109], ["Ga", 0.8333, 0.6667, 0.109], ["Ga", 0.8333, 0.1667, 0.109], ["N", 0.1667, 0.6667, 0.1224], ["N", 0.3333, 1.0, 0.1224], ["N", 0.1667, 0.1667, 0.1224], ["N", 0.3333, 0.5, 0.1224], ["N", 0.5, 0.8333, 0.1224], ["N", 0.5, 0.3333, 0.1224], ["N", 0.6667, 0.6667, 0.1224], ["N", 0.8333, 1.0, 0.1224], ["N", 0.6667, 0.1667, 0.1224], ["N", 0.8333, 0.5, 0.1224], ["N", 0.0, 0.8333, 0.1224], ["N", 1.0, 0.3333, 0.1224], ["Ga", 0.1667, 0.6667, 0.1635], ["Ga", 0.3333, 1.0, 0.1635], ["Ga", 0.1667, 0.1667, 0.1635], ["Ga", 0.3333, 0.5, 0.1635], ["Ga", 0.5, 0.8333, 0.1635], ["Ga", 0.5, 0.3333, 0.1635], ["Ga", 0.6667, 0.6667, 0.1635], ["Ga", 0.8333, 1.0, 0.1635], ["Ga", 0.6667, 0.1667, 0.1635], ["Ga", 0.8333, 0.5, 0.1635], ["Ga", 0.0, 0.8333, 0.1635], ["Ga", 1.0, 0.3333, 0.1635], ["N", 0.0, 0.5, 0.1769], ["N", 0.1667, 0.8333, 0.1769], ["N", 0.0, 0.0, 0.1769], ["N", 0.1667, 0.3333, 0.1769], ["N", 0.3333, 0.6667, 0.1769], ["N", 0.3333, 0.1667, 0.1769], ["N", 0.5, 0.5, 0.1769], ["N", 0.6667, 0.8333, 0.1769], ["N", 0.5, 0.0, 0.1769], ["N", 0.6667, 0.3333, 0.1769], ["N", 0.8333, 0.6667, 0.1769], ["N", 0.8333, 0.1667, 0.1769], ["Ga", 0.0, 0.5, 0.2179], ["Ga", 0.1667, 0.8333, 0.2179], ["Ga", 0.0, 0.0, 0.2179], ["Ga", 0.1667, 0.3333, 0.2179], ["Ga", 0.3333, 0.6667, 0.2179], ["Ga", 0.3333, 0.1667, 0.2179], ["Ga", 0.5, 0.5, 0.2179], ["Ga", 0.6667, 0.8333, 0.2179], ["Ga", 0.5, 0.0, 0.2179], ["Ga", 0.6667, 0.3333, 0.2179], ["Ga", 0.8333, 0.6667, 0.2179], ["Ga", 0.8333, 0.1667, 0.2179], ["N", 0.1667, 0.6667, 0.2314], ["N", 0.3333, 1.0, 0.2314], ["N", 0.1667, 0.1667, 0.2314], ["N", 0.3333, 0.5, 0.2314], ["N", 0.5, 0.8333, 0.2314], ["N", 0.5, 0.3333, 0.2314], ["N", 0.6667, 0.6667, 0.2314], ["N", 0.8333, 1.0, 0.2314], ["N", 0.6667, 0.1667, 0.2314], ["N", 0.8333, 0.5, 0.2314], ["N", 0.0, 0.8333, 0.2314], ["N", 1.0, 0.3333, 0.2314], ["H", 0.3333, 1.0, 0.2528], ["H", 0.1667, 0.1667, 0.2528], ["H", 0.3333, 0.5, 0.2528], ["H", 0.5, 0.8333, 0.2528], ["H", 0.6667, 0.6667, 0.2528], ["H", 0.6667, 0.1667, 0.2528], ["H", 0.8333, 0.5, 0.2528], ["H", 0.0, 0.8333, 0.2528], ["H", 1.0, 0.3333, 0.2528], ["O", 0.5693, 0.3115, 0.8646], ["O", 0.7442, 0.6433, 0.8643], ["N", 0.3804, 0.8503, 0.6748], ["Al", 0.4088, 0.8105, 0.7829], ["Al", 0.6319, 0.5961, 0.6508], ["N", 0.3365, 0.0024, 0.8617], ["Si", 0.4264, 0.404, 0.7418], ["N", 0.5368, 0.3467, 0.724], ["N", 0.6798, 0.0364, 0.6746], ["Al", 0.877, 0.2143, 0.8129], ["O", 0.3496, 0.6963, 0.628], ["O", 0.7558, 0.6443, 0.7156], ["O", 0.2597, 0.7666, 0.7654], ["N", 0.0018, 0.9223, 0.7257], ["N", 0.179, 0.0053, 0.9066], ["N", 0.0722, 0.4033, 0.7329], ["N", 0.4678, 0.909, 0.8163], ["Al", 0.1757, 0.7958, 0.6717], ["Al", 0.3545, 0.622, 0.8824], ["Si", 0.6795, 0.6611, 0.8926], ["Al", 0.0407, 0.8673, 0.8183], ["Al", 0.0935, 0.4706, 0.7771], ["O", 0.5991, 0.1267, 0.7717], ["O", 0.4856, 0.9734, 0.962], ["O", 0.9532, 0.7001, 0.7529], ["O", 0.8518, 0.4714, 0.8398], ["Al", 0.6627, 0.1442, 0.6414], ["O", 0.0011, 0.9551, 0.8455], ["Si", 0.6949, 0.8873, 0.8949], ["Al", 0.1491, 0.0156, 0.9442], ["Al", 0.6976, 0.6436, 0.8298], ["Al", 0.9153, 0.199, 0.8742], ["O", 0.2993, 0.1876, 0.9593], ["Si", 0.6974, 0.473, 0.7075], ["N", 0.7641, 0.7932, 0.7603], ["Al", 0.7373, 0.3169, 0.857], ["Al", 0.3107, 0.8573, 0.84], ["Si", 0.6272, 0.0406, 0.7473], ["Si", 0.4549, 0.1695, 0.7297], ["Si", 0.1903, 0.0003, 0.6382], ["Si", 0.8637, 0.5351, 0.8093], ["N", 0.0475, 0.994, 0.6242], ["Si", 0.3121, 0.3934, 0.6487], ["Al", 0.6719, 0.5058, 0.9485], ["Si", 0.3325, 0.0068, 0.8979], ["Al", 0.9261, 0.8539, 0.6467], ["O", 0.5565, 0.4835, 0.8217], ["Al", 0.1117, 0.0493, 0.8761], ["O", 0.5254, 0.1487, 0.6682], ["O", 0.3515, 0.7135, 0.9593], ["O", 0.63, 0.9646, 0.9166], ["N", 0.8343, 0.6699, 0.9589], ["Al", 0.8336, 0.9489, 0.8381], ["N", 0.0483, 0.5475, 0.9587], ["N", 0.5239, 0.0627, 0.7211], ["Al", 0.5143, 0.3249, 0.9001], ["Al", 0.6388, 0.1333, 0.9076], ["O", 0.1785, 0.3311, 0.6274], ["O", 0.7893, 0.1057, 0.7387], ["O", 0.8393, 0.0393, 0.806], ["Al", 0.8096, 0.4963, 0.6425], ["Si", 0.1123, 0.0275, 0.7511], ["O", 0.287, 0.3339, 0.7239], ["N", 0.2732, 0.4541, 0.8625], ["O", 0.6661, 0.3182, 0.6281], ["O", 0.9465, 0.2941, 0.781], ["N", 0.667, 0.8202, 0.9632], ["O", 0.7165, 0.1984, 0.8269], ["N", 0.788, 0.2493, 0.8872], ["Al", 0.3123, 0.8514, 0.9478], ["Al", 0.3949, 0.6801, 0.6642], ["O", 0.8759, 0.6964, 0.8149], ["O", 0.0688, 0.1459, 0.7562], ["N", 0.0045, 0.2884, 0.8408], ["O", 0.5833, 0.7317, 0.6606], ["N", 0.2954, 0.09, 0.7437], ["Al", 0.1732, 0.3611, 0.705], ["O", 0.9523, 0.3426, 0.6777], ["O", 0.6411, 0.5115, 0.9111], ["O", 0.346, 0.2944, 0.6687], ["Al", 0.8275, 0.8388, 0.9478], ["N", 0.7817, 0.0033, 0.869], ["O", 0.155, 0.7993, 0.8201], ["N", 0.2109, 0.8563, 0.6297], ["N", 0.8085, 0.6705, 0.6322], ["O", 0.0742, 0.1916, 0.8878], ["Si", 0.8672, 0.7697, 0.7383], ["N", 0.224, 0.5157, 0.8047], ["Al", 0.3824, 0.8715, 0.6349], ["N", 0.2161, 0.387, 0.9585], ["N", 0.8212, 0.4444, 0.7219], ["Si", 0.5478, 0.3784, 0.7974], ["Al", 0.8949, 0.1569, 0.6679], ["Al", 0.1096, 0.7568, 0.7781], ["Al", 0.4944, 0.2894, 0.6539], ["Al", 0.9769, 0.456, 0.7081], ["N", 0.1259, 0.9612, 0.7843], ["O", 0.4945, 0.4647, 0.9602], ["N", 0.1613, 0.8572, 0.9605], ["N", 0.4743, 0.4759, 0.6308], ["O", 0.2492, 0.5758, 0.9109], ["N", 0.993, 0.5597, 0.786], ["N", 0.4859, 0.1518, 0.9105], ["O", 0.6167, 0.8257, 0.7089], ["Al", 0.5473, 0.8608, 0.9489], ["Al", 0.5321, 0.8101, 0.8412], ["O", 0.3336, 0.8716, 0.9122], ["N", 0.5713, 0.8734, 0.763], ["N", 0.5424, 0.9996, 0.6213], ["Si", 0.334, 0.3467, 0.9457], ["N", 0.4576, 0.1941, 0.8111], ["Si", 0.6894, 0.8842, 0.6793], ["Al", 0.321, 0.1442, 0.7823], ["Si", 0.2458, 0.3162, 0.8821], ["N", 0.4146, 0.3364, 0.7746], ["N", 0.8565, 0.9372, 0.6707], ["N", 0.9883, 0.9923, 0.959], ["N", 0.356, 0.3442, 0.9098], ["N", 0.6672, 0.4644, 0.6713], ["Al", 0.0814, 0.4874, 0.6571], ["Al", 0.5609, 0.1016, 0.8074], ["Al", 0.1966, 0.533, 0.9445], ["O", 0.6754, 0.36, 0.9602], ["N", 0.7841, 0.8138, 0.9102], ["Al", 0.8497, 0.5081, 0.758], ["O", 0.3405, 0.144, 0.6279], ["O", 0.2688, 0.2063, 0.8605], ["O", 0.0487, 0.1835, 0.6896], ["N", 0.1155, 0.9297, 0.6714], ["Al", 0.9634, 0.2197, 0.7493], ["O", 0.4884, 0.5697, 0.7411], ["Al", 0.0061, 0.6821, 0.9527], ["Al", 0.0243, 0.0081, 0.6924], ["Si", 0.5206, 0.016, 0.6867], ["O", 0.8383, 0.1781, 0.6316], ["Al", 0.4093, 0.1802, 0.8483], ["N", 0.7198, 0.4457, 0.787], ["Al", 0.6033, 0.7455, 0.7407], ["Si", 0.1686, 0.4229, 0.8337], ["N", 0.6715, 0.7925, 0.8226], ["N", 0.5567, 0.7206, 0.8833], ["Al", 0.7219, 0.882, 0.7865], ["N", 0.259, 0.4926, 0.6711], ["O", 0.3617, 0.7441, 0.8572], ["O", 0.086, 0.6158, 0.6835], ["N", 0.9757, 0.5095, 0.6305]]}, "structure_after_r2scan": {"lattice_angstrom": [[9.567, 5.524, 0.0], [-9.567, 5.524, 0.0], [0.0, 0.0, 47.668]], "sites_fractional": [["Ga", 0.996, 0.4984, 0.5921], ["Ga", 0.1673, 0.8265, 0.5896], ["Ga", 0.0083, 0.9984, 0.5875], ["Ga", 0.1673, 0.3291, 0.5887], ["Ga", 0.3321, 0.6615, 0.5883], ["Ga", 0.3342, 0.1615, 0.588], ["Ga", 0.4929, 0.4945, 0.591], ["Ga", 0.6627, 0.8347, 0.5828], ["Ga", 0.5059, 0.0027, 0.5846], ["Ga", 0.6659, 0.3289, 0.5874], ["Ga", 0.8313, 0.6685, 0.5908], ["Ga", 0.8383, 0.1677, 0.5915], ["N", 0.1651, 0.6604, 0.5758], ["N", 0.3323, 0.9963, 0.5739], ["N", 0.1714, 0.1673, 0.5741], ["N", 0.3323, 0.4973, 0.5753], ["N", 0.4948, 0.826, 0.5727], ["N", 0.4995, 0.3313, 0.5758], ["N", 0.6621, 0.6644, 0.5764], ["N", 0.8362, 0.0001, 0.5765], ["N", 0.6773, 0.1712, 0.5739], ["N", 0.83, 0.5009, 0.5762], ["N", 0.9994, 0.8248, 0.5747], ["N", 0.001, 0.3325, 0.5767], ["Ga", 0.1659, 0.6657, 0.5349], ["Ga", 0.3319, 0.9993, 0.5337], ["Ga", 0.168, 0.1676, 0.5338], ["Ga", 0.3332, 0.4998, 0.5345], ["Ga", 0.4978, 0.8317, 0.5325], ["Ga", 0.4997, 0.333, 0.5345], ["Ga", 0.6663, 0.6645, 0.5344], ["Ga", 0.8353, 0.0023, 0.5341], ["Ga", 0.6694, 0.1684, 0.5336], ["Ga", 0.8338, 0.5008, 0.5351], ["Ga", 0.0001, 0.8312, 0.5344], ["Ga", 0.0001, 0.3339, 0.5354], ["N", 0.0, 0.5, 0.5207], ["N", 0.1667, 0.8333, 0.5207], ["N", 0.0, 0.0, 0.5207], ["N", 0.1667, 0.3333, 0.5207], ["N", 0.3333, 0.6667, 0.5207], ["N", 0.3333, 0.1667, 0.5207], ["N", 0.5, 0.5, 0.5207], ["N", 0.6667, 0.8333, 0.5207], ["N", 0.5, 0.0, 0.5207], ["N", 0.6667, 0.3333, 0.5207], ["N", 0.8333, 0.6667, 0.5207], ["N", 0.8333, 0.1667, 0.5207], ["Ga", 0.0, 0.5, 0.4796], ["Ga", 0.1667, 0.8333, 0.4796], ["Ga", 0.0, 0.0, 0.4796], ["Ga", 0.1667, 0.3333, 0.4796], ["Ga", 0.3333, 0.6667, 0.4796], ["Ga", 0.3333, 0.1667, 0.4796], ["Ga", 0.5, 0.5, 0.4796], ["Ga", 0.6667, 0.8333, 0.4796], ["Ga", 0.5, 0.0, 0.4796], ["Ga", 0.6667, 0.3333, 0.4796], ["Ga", 0.8333, 0.6667, 0.4796], ["Ga", 0.8333, 0.1667, 0.4796], ["N", 0.1667, 0.6667, 0.4662], ["N", 0.3333, 1.0, 0.4662], ["N", 0.1667, 0.1667, 0.4662], ["N", 0.3333, 0.5, 0.4662], ["N", 0.5, 0.8333, 0.4662], ["N", 0.5, 0.3333, 0.4662], ["N", 0.6667, 0.6667, 0.4662], ["N", 0.8333, 1.0, 0.4662], ["N", 0.6667, 0.1667, 0.4662], ["N", 0.8333, 0.5, 0.4662], ["N", 0.0, 0.8333, 0.4662], ["N", 1.0, 0.3333, 0.4662], ["Ga", 0.1667, 0.6667, 0.4252], ["Ga", 0.3333, 1.0, 0.4252], ["Ga", 0.1667, 0.1667, 0.4252], ["Ga", 0.3333, 0.5, 0.4252], ["Ga", 0.5, 0.8333, 0.4252], ["Ga", 0.5, 0.3333, 0.4252], ["Ga", 0.6667, 0.6667, 0.4252], ["Ga", 0.8333, 1.0, 0.4252], ["Ga", 0.6667, 0.1667, 0.4252], ["Ga", 0.8333, 0.5, 0.4252], ["Ga", 0.0, 0.8333, 0.4252], ["Ga", 1.0, 0.3333, 0.4252], ["N", 0.0, 0.5, 0.4117], ["N", 0.1667, 0.8333, 0.4117], ["N", 0.0, 0.0, 0.4117], ["N", 0.1667, 0.3333, 0.4117], ["N", 0.3333, 0.6667, 0.4117], ["N", 0.3333, 0.1667, 0.4117], ["N", 0.5, 0.5, 0.4117], ["N", 0.6667, 0.8333, 0.4117], ["N", 0.5, 0.0, 0.4117], ["N", 0.6667, 0.3333, 0.4117], ["N", 0.8333, 0.6667, 0.4117], ["N", 0.8333, 0.1667, 0.4117], ["Ga", 0.0, 0.5, 0.3707], ["Ga", 0.1667, 0.8333, 0.3707], ["Ga", 0.0, 0.0, 0.3707], ["Ga", 0.1667, 0.3333, 0.3707], ["Ga", 0.3333, 0.6667, 0.3707], ["Ga", 0.3333, 0.1667, 0.3707], ["Ga", 0.5, 0.5, 0.3707], ["Ga", 0.6667, 0.8333, 0.3707], ["Ga", 0.5, 0.0, 0.3707], ["Ga", 0.6667, 0.3333, 0.3707], ["Ga", 0.8333, 0.6667, 0.3707], ["Ga", 0.8333, 0.1667, 0.3707], ["N", 0.1667, 0.6667, 0.3572], ["N", 0.3333, 1.0, 0.3572], ["N", 0.1667, 0.1667, 0.3572], ["N", 0.3333, 0.5, 0.3572], ["N", 0.5, 0.8333, 0.3572], ["N", 0.5, 0.3333, 0.3572], ["N", 0.6667, 0.6667, 0.3572], ["N", 0.8333, 1.0, 0.3572], ["N", 0.6667, 0.1667, 0.3572], ["N", 0.8333, 0.5, 0.3572], ["N", 0.0, 0.8333, 0.3572], ["N", 1.0, 0.3333, 0.3572], ["H", 0.3333, 1.0, 0.3358], ["H", 0.1667, 0.1667, 0.3358], ["H", 0.3333, 0.5, 0.3358], ["H", 0.5, 0.8333, 0.3358], ["H", 0.6667, 0.6667, 0.3358], ["H", 0.6667, 0.1667, 0.3358], ["H", 0.8333, 0.5, 0.3358], ["H", 0.0, 0.8333, 0.3358], ["H", 1.0, 0.3333, 0.3358], ["Ga", 0.0034, 0.5049, 0.9971], ["Ga", 0.1627, 0.8392, 0.0011], ["Ga", 0.9971, 0.0023, 0.9973], ["Ga", 0.1691, 0.3373, 0.9969], ["Ga", 0.3358, 0.6746, 0.001], ["Ga", 0.3296, 0.172, 0.9993], ["Ga", 0.4969, 0.5001, 0.0004], ["Ga", 0.6656, 0.8318, 0.0015], ["Ga", 0.4985, 0.0012, 0.001], ["Ga", 0.6686, 0.3384, 0.998], ["Ga", 0.8322, 0.6679, 0.0002], ["Ga", 0.8349, 0.1674, 0.0063], ["N", 0.169, 0.6728, 0.0138], ["N", 0.3339, 0.0072, 0.0129], ["N", 0.1637, 0.1703, 0.0129], ["N", 0.3345, 0.5062, 0.0132], ["N", 0.5005, 0.8374, 0.0148], ["N", 0.4986, 0.3332, 0.0131], ["N", 0.6643, 0.6621, 0.0142], ["N", 0.8335, 0.0012, 0.0146], ["N", 0.6667, 0.1698, 0.0123], ["N", 0.8364, 0.5013, 0.0131], ["N", 0.9961, 0.8355, 0.0143], ["N", 0.0026, 0.3374, 0.0121], ["Ga", 0.1668, 0.6675, 0.0543], ["Ga", 0.3328, 0.0012, 0.0542], ["Ga", 0.1657, 0.1669, 0.0536], ["Ga", 0.3338, 0.5009, 0.0541], ["Ga", 0.4997, 0.8332, 0.0551], ["Ga", 0.4996, 0.333, 0.054], ["Ga", 0.6665, 0.6652, 0.0547], ["Ga", 0.8343, 0.9988, 0.0552], ["Ga", 0.6653, 0.1676, 0.0547], ["Ga", 0.8344, 0.5007, 0.0537], ["Ga", 0.999, 0.8335, 0.0545], ["Ga", 0.0031, 0.3365, 0.0542], ["N", 0.0, 0.5, 0.0679], ["N", 0.1667, 0.8333, 0.0679], ["N", 0.0, 0.0, 0.0679], ["N", 0.1667, 0.3333, 0.0679], ["N", 0.3333, 0.6667, 0.0679], ["N", 0.3333, 0.1667, 0.0679], ["N", 0.5, 0.5, 0.0679], ["N", 0.6667, 0.8333, 0.0679], ["N", 0.5, 0.0, 0.0679], ["N", 0.6667, 0.3333, 0.0679], ["N", 0.8333, 0.6667, 0.0679], ["N", 0.8333, 0.1667, 0.0679], ["Ga", 0.0, 0.5, 0.109], ["Ga", 0.1667, 0.8333, 0.109], ["Ga", 0.0, 0.0, 0.109], ["Ga", 0.1667, 0.3333, 0.109], ["Ga", 0.3333, 0.6667, 0.109], ["Ga", 0.3333, 0.1667, 0.109], ["Ga", 0.5, 0.5, 0.109], ["Ga", 0.6667, 0.8333, 0.109], ["Ga", 0.5, 0.0, 0.109], ["Ga", 0.6667, 0.3333, 0.109], ["Ga", 0.8333, 0.6667, 0.109], ["Ga", 0.8333, 0.1667, 0.109], ["N", 0.1667, 0.6667, 0.1224], ["N", 0.3333, 1.0, 0.1224], ["N", 0.1667, 0.1667, 0.1224], ["N", 0.3333, 0.5, 0.1224], ["N", 0.5, 0.8333, 0.1224], ["N", 0.5, 0.3333, 0.1224], ["N", 0.6667, 0.6667, 0.1224], ["N", 0.8333, 1.0, 0.1224], ["N", 0.6667, 0.1667, 0.1224], ["N", 0.8333, 0.5, 0.1224], ["N", 0.0, 0.8333, 0.1224], ["N", 1.0, 0.3333, 0.1224], ["Ga", 0.1667, 0.6667, 0.1635], ["Ga", 0.3333, 1.0, 0.1635], ["Ga", 0.1667, 0.1667, 0.1635], ["Ga", 0.3333, 0.5, 0.1635], ["Ga", 0.5, 0.8333, 0.1635], ["Ga", 0.5, 0.3333, 0.1635], ["Ga", 0.6667, 0.6667, 0.1635], ["Ga", 0.8333, 1.0, 0.1635], ["Ga", 0.6667, 0.1667, 0.1635], ["Ga", 0.8333, 0.5, 0.1635], ["Ga", 0.0, 0.8333, 0.1635], ["Ga", 1.0, 0.3333, 0.1635], ["N", 0.0, 0.5, 0.1769], ["N", 0.1667, 0.8333, 0.1769], ["N", 0.0, 0.0, 0.1769], ["N", 0.1667, 0.3333, 0.1769], ["N", 0.3333, 0.6667, 0.1769], ["N", 0.3333, 0.1667, 0.1769], ["N", 0.5, 0.5, 0.1769], ["N", 0.6667, 0.8333, 0.1769], ["N", 0.5, 0.0, 0.1769], ["N", 0.6667, 0.3333, 0.1769], ["N", 0.8333, 0.6667, 0.1769], ["N", 0.8333, 0.1667, 0.1769], ["Ga", 0.0, 0.5, 0.2179], ["Ga", 0.1667, 0.8333, 0.2179], ["Ga", 0.0, 0.0, 0.2179], ["Ga", 0.1667, 0.3333, 0.2179], ["Ga", 0.3333, 0.6667, 0.2179], ["Ga", 0.3333, 0.1667, 0.2179], ["Ga", 0.5, 0.5, 0.2179], ["Ga", 0.6667, 0.8333, 0.2179], ["Ga", 0.5, 0.0, 0.2179], ["Ga", 0.6667, 0.3333, 0.2179], ["Ga", 0.8333, 0.6667, 0.2179], ["Ga", 0.8333, 0.1667, 0.2179], ["N", 0.1667, 0.6667, 0.2314], ["N", 0.3333, 1.0, 0.2314], ["N", 0.1667, 0.1667, 0.2314], ["N", 0.3333, 0.5, 0.2314], ["N", 0.5, 0.8333, 0.2314], ["N", 0.5, 0.3333, 0.2314], ["N", 0.6667, 0.6667, 0.2314], ["N", 0.8333, 1.0, 0.2314], ["N", 0.6667, 0.1667, 0.2314], ["N", 0.8333, 0.5, 0.2314], ["N", 0.0, 0.8333, 0.2314], ["N", 1.0, 0.3333, 0.2314], ["H", 0.3333, 1.0, 0.2528], ["H", 0.1667, 0.1667, 0.2528], ["H", 0.3333, 0.5, 0.2528], ["H", 0.5, 0.8333, 0.2528], ["H", 0.6667, 0.6667, 0.2528], ["H", 0.6667, 0.1667, 0.2528], ["H", 0.8333, 0.5, 0.2528], ["H", 0.0, 0.8333, 0.2528], ["H", 1.0, 0.3333, 0.2528], ["O", 0.5616, 0.2998, 0.8647], ["O", 0.7375, 0.6337, 0.8642], ["N", 0.3778, 0.8421, 0.6747], ["Al", 0.4015, 0.8004, 0.7825], ["Al", 0.6301, 0.5895, 0.6509], ["N", 0.3315, 0.991, 0.8617], ["Si", 0.4225, 0.3936, 0.7416], ["N", 0.5333, 0.3365, 0.7239], ["N", 0.6775, 0.0279, 0.6745], ["Al", 0.8699, 0.2033, 0.8129], ["O", 0.3471, 0.6894, 0.628], ["O", 0.7517, 0.6351, 0.7156], ["O", 0.2523, 0.7559, 0.7651], ["N", 0.9986, 0.9106, 0.7255], ["N", 0.1694, 0.9931, 0.9063], ["N", 0.0675, 0.3929, 0.7332], ["N", 0.4597, 0.8949, 0.8162], ["Al", 0.1739, 0.7884, 0.6722], ["Al", 0.3448, 0.611, 0.8821], ["Si", 0.6695, 0.6503, 0.8919], ["Al", 0.0343, 0.8581, 0.8181], ["Al", 0.0875, 0.4592, 0.7772], ["O", 0.5898, 0.1131, 0.7718], ["O", 0.481, 0.9677, 0.9621], ["O", 0.9478, 0.6902, 0.7532], ["O", 0.8442, 0.4619, 0.8399], ["Al", 0.6602, 0.1364, 0.6416], ["O", 0.9943, 0.9456, 0.8452], ["Si", 0.6864, 0.8781, 0.894], ["Al", 0.1438, 0.0098, 0.9437], ["Al", 0.6922, 0.6333, 0.8294], ["Al", 0.909, 0.1908, 0.8744], ["O", 0.2938, 0.1826, 0.9594], ["Si", 0.6934, 0.4639, 0.7077], ["N", 0.7596, 0.7849, 0.7602], ["Al", 0.7306, 0.307, 0.8569], ["Al", 0.3016, 0.8447, 0.8397], ["Si", 0.6211, 0.0288, 0.7476], ["Si", 0.4517, 0.16, 0.7303], ["Si", 0.188, 0.9933, 0.6384], ["Si", 0.8573, 0.5242, 0.8092], ["N", 0.045, 0.9867, 0.6243], ["Si", 0.3112, 0.3879, 0.6488], ["Al", 0.6657, 0.5001, 0.9479], ["Si", 0.3234, 0.995, 0.8976], ["Al", 0.9252, 0.8462, 0.6471], ["O", 0.5514, 0.4725, 0.8217], ["Al", 0.1025, 0.0398, 0.876], ["O", 0.5249, 0.1406, 0.6682], ["O", 0.3466, 0.7082, 0.9596], ["O", 0.619, 0.9534, 0.9156], ["N", 0.8286, 0.6648, 0.9586], ["Al", 0.825, 0.9386, 0.8381], ["N", 0.0413, 0.5415, 0.9584], ["N", 0.5207, 0.0535, 0.7211], ["Al", 0.5058, 0.3133, 0.8998], ["Al", 0.6299, 0.1235, 0.9066], ["O", 0.1788, 0.3257, 0.6271], ["O", 0.7836, 0.0953, 0.7392], ["O", 0.8315, 0.0283, 0.8059], ["Al", 0.8077, 0.4897, 0.6428], ["Si", 0.108, 0.0164, 0.751], ["O", 0.2846, 0.3247, 0.7232], ["N", 0.2658, 0.4432, 0.8624], ["O", 0.6628, 0.3117, 0.6281], ["O", 0.9412, 0.2827, 0.7812], ["N", 0.6641, 0.8205, 0.9635], ["O", 0.7094, 0.1874, 0.827], ["N", 0.7828, 0.2431, 0.8876], ["Al", 0.3078, 0.8468, 0.9479], ["Al", 0.3911, 0.672, 0.6644], ["O", 0.8694, 0.6861, 0.8146], ["O", 0.0641, 0.1351, 0.7555], ["N", 0.9977, 0.2786, 0.8408], ["O", 0.5797, 0.7239, 0.6607], ["N", 0.2911, 0.0789, 0.7437], ["Al", 0.1684, 0.3514, 0.7054], ["O", 0.9483, 0.3345, 0.678], ["O", 0.6322, 0.5017, 0.9107], ["O", 0.3463, 0.2889, 0.6683], ["Al", 0.8206, 0.8332, 0.9474], ["N", 0.7815, 0.9968, 0.8694], ["O", 0.1463, 0.7876, 0.8199], ["N", 0.2102, 0.8506, 0.6297], ["N", 0.8067, 0.6637, 0.6322], ["O", 0.0685, 0.1835, 0.888], ["Si", 0.8627, 0.7601, 0.7385], ["N", 0.219, 0.5012, 0.8043], ["Al", 0.3809, 0.8647, 0.6351], ["N", 0.2102, 0.3814, 0.9586], ["N", 0.8172, 0.4351, 0.7218], ["Si", 0.5417, 0.3672, 0.7973], ["Al", 0.8909, 0.1488, 0.6682], ["Al", 0.1029, 0.7461, 0.7784], ["Al", 0.4947, 0.282, 0.6546], ["Al", 0.9728, 0.4462, 0.7086], ["N", 0.1207, 0.9508, 0.7842], ["O", 0.489, 0.4602, 0.9601], ["N", 0.1563, 0.8524, 0.9605], ["N", 0.4726, 0.473, 0.6306], ["O", 0.2454, 0.5671, 0.9112], ["N", 0.9865, 0.548, 0.786], ["N", 0.4759, 0.14, 0.9109], ["O", 0.6118, 0.8173, 0.7088], ["Al", 0.542, 0.8555, 0.9484], ["Al", 0.5161, 0.7866, 0.8405], ["O", 0.3237, 0.8599, 0.9122], ["N", 0.5645, 0.8617, 0.7629], ["N", 0.5418, 0.9912, 0.6212], ["Si", 0.3279, 0.3412, 0.9455], ["N", 0.4506, 0.1823, 0.811], ["Si", 0.6866, 0.8754, 0.6795], ["Al", 0.3147, 0.1334, 0.7823], ["Si", 0.2392, 0.3062, 0.882], ["N", 0.4095, 0.3253, 0.7743], ["N", 0.8533, 0.9277, 0.6708], ["N", 0.9833, 0.9869, 0.9587], ["N", 0.3495, 0.3358, 0.9098], ["N", 0.6641, 0.4563, 0.6713], ["Al", 0.0777, 0.4793, 0.6574], ["Al", 0.5533, 0.0888, 0.8077], ["Al", 0.1905, 0.5273, 0.9446], ["O", 0.6702, 0.3561, 0.9603], ["N", 0.7693, 0.8003, 0.9104], ["Al", 0.8442, 0.4984, 0.758], ["O", 0.338, 0.1373, 0.6279], ["O", 0.2621, 0.1952, 0.8608], ["O", 0.0451, 0.175, 0.6892], ["N", 0.1138, 0.9226, 0.6714], ["Al", 0.9581, 0.2085, 0.7496], ["O", 0.4851, 0.5596, 0.7407], ["Al", 0.0006, 0.6773, 0.9522], ["Al", 0.0211, 0.0001, 0.6927], ["Si", 0.5188, 0.0072, 0.6869], ["O", 0.8357, 0.1713, 0.6317], ["Al", 0.4021, 0.1685, 0.8482], ["N", 0.7138, 0.4349, 0.7868], ["Al", 0.5988, 0.7356, 0.7406], ["Si", 0.1615, 0.4114, 0.8335], ["N", 0.6637, 0.7816, 0.8225], ["N", 0.5483, 0.7121, 0.8814], ["Al", 0.7143, 0.8707, 0.7865], ["N", 0.2551, 0.484, 0.6713], ["O", 0.3463, 0.7274, 0.8565], ["O", 0.084, 0.6082, 0.6838], ["N", 0.9732, 0.5026, 0.6307]]}, "definitions": "The barrier for holes is the channel's valence edge less the insulator's, and that for electrons is the insulator's conduction edge less the channel's. By our own rule, the glass's valence edge passes over one filled level for every 20 anions, which in oxides usually puts it 0.2 to 0.7 eV under the highest, and with nitrogen can put it further. Its conduction edge passes over up to as many empty levels that are spread over fewer than ten atoms.", "run_times": ["r²SCAN and HSE06 on the channel's crystal (4 atoms): 11 s on 16 vCPUs (Intel Xeon).", "melt, quench and vibrations of the glass with PET-MAD, 6 runs (130 atoms): 1,244 to 4,023 s each on 4 vCPUs (AMD EPYC, Intel Xeon).", "r²SCAN relaxation of the glass in the DFT code, 6 runs (130 atoms): 96 to 415 s each on 16 vCPUs (AMD EPYC, Intel Xeon).", "levels of the glass in the DFT code, once with HSE06 and twice with dielectric-dependent PBE0, 6 runs (130 atoms): 107 to 414 s each on 16 vCPUs (AMD EPYC, Intel Xeon).", "melt and quench of the insulator on the channel with PET-MAD, 10 runs (314 atoms): 701 to 1,709 s each on 16 vCPUs (AMD EPYC, Intel Xeon).", "r²SCAN relaxation of the stack in the DFT code, 10 runs (404 atoms): 307 to 1,190 s each on 16 vCPUs (AMD EPYC, Intel Xeon)."]}